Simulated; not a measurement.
{"compound": "Ga2(C2H7N2)2H4", "formula": "C4H18Ga2N4", "g_per_mol": 261.7, "ligands_with_charges_guessed_from_their_bond_lengths": {"C2H7N2": "CN(C)[NH-], bound by 1 N to 2 metal atoms", "H": "[H-], bound by 1 H"}, "crystal": "The start is a measured structure (at 173 K, Luo and Gladfelter, 2000, doi:10.1039/b001010n; COD 7110886). As it's used here, it's in Cc and is made of molecules, with 2 C4H18Ga2N4 in a primitive cell.", "method": "Plane-wave PAW DFT in VASP 6.6.1, at 520 eV, without spin–orbit coupling. rev-vdW-DF2 relaxed the crystal, with its cell and in its starting symmetry unless a mode at Γ proved clearly unstable, and the free molecule. r²SCAN-D4, r²SCAN+rVV10 and, in all but the dearest crystals, PBE0-D4 are single points on those structures. The compound is taken to stay this crystal and to evaporate whole: melting, other crystal forms, the loss of a ligand and decomposition weren't calculated, so a value doesn't show that it can be sublimed. Each molecule is in a cube that keeps it over 9 Å from its images, with a dipole correction. The crystal's k-mesh is 3×2×2 for its energies, in a primitive cell of 6.8×8.0×10.3 Å. PBE0's exact exchange is cut off at 7 Å in both phases. No other size of molecule was tried in the vapour. Every method shares rev-vdW-DF2's harmonic vibrations. The crystal has no thermal expansion or disorder, which overstates the entropy of sublimation and the pressure. The gas is ideal, with one conformer and any mirror image. Above its melting point the real pressure is the liquid's, which is lower. The vibrations come from finite differences, of 0.015 Å in the gas and 0.015 Å in the crystal, in a cell of 168 atoms at one k-point, with Phonopy and no dipole–dipole correction. Imaginary modes count as real, and none as under 8 cm⁻¹. By our own approximation, each group that can turn has a weak further spring, so that its entropy tends to a free rotor's and doesn't grow without limit.", "known_errors": ["In a check against measurements, rev-vdW-DF2 met our marks for enthalpies and temperatures, but missed our mark for changes between like compounds. They're mostly halides, carbonyls, cyclopentadienyls and β-diketonates, with no amide or alkoxide. Some vibrations, single points and gases' shapes were redone after its first scores.", "On 69 measured crystals the enthalpy's mean error was 13% in rev-vdW-DF2, 13% in r²SCAN-D4, 19% in r²SCAN+rVV10 and 11% in PBE0-D4, with biases of +8%, +3%, +17% and +3%. Part of that is the measurements', as two of one compound differ by 13% on average, in the 39 that have several. In rev-vdW-DF2 the change between 92 like pairs was off by 14 kJ/mol (81% of its mean size), with the right sign in 40 of the 53 changes of 10 kJ/mol or more.", "On 29, the kelvins at which a measured pressure is reached were off by 8%, 12%, 8% and 12%, in that order of methods, and the pressures by a mean 1.0, 1.6, 1.0 and 1.7 powers of ten. For the 16 metal-organics, hypothetical packings included, log10 of the calculated pressure over the measured one averaged +1.2, +1.9, +0.1 and +2.4, and 9 M(acac)3's entropies of sublimation were 12 to 20% too high, which r²SCAN+rVV10's high enthalpies offset.", "Hypothetical packings were off by 24% in 25 enthalpies and 15% in 6 temperatures, in rev-vdW-DF2. The worst temperature, ZrBr4's, was off by -44%.", "A second DFT program, our DFT code, repeated 44 early crystals' static energies on the same structures. It differed by a mean 1.5% in r²SCAN+rVV10, but was always lower in rev-vdW-DF2: by 4 to 7% for compounds with carbon, and by up to 18% for halides.", "In small crystals, 680 eV (six tested) or finer grids (five) moved the static energies by 0.6% at most. Another 3 Å on the least vacuum and the mesh's least repeat (eleven) moved them by up to 0.3%, or 2% in SbI3. A larger cell for the vibrations moved six crystals' entropies by up to 1.6%, and their lowest optical modes by up to 7%, but in 39 whose first cell had forces of over 0.04 eV/Å it moved the entropy by up to 6%, and in 17 of those a low mode by 10 to 58%. ", "For a random 30 early molecules of over 35 atoms, a longer search of the gas's shapes, from another seed, gained at most 0.6 kJ/mol (0.3% of the static energy). "], "spin": {"net_unpaired_electrons": "0", "about": "No other spin of the crystal's own molecule was calculated. The monomer's spin was chosen separately."}, "sublimation": [{"change": "Ga2(C2H7N2)2H4, crystal → Ga2(C2H7N2)2H4, gas", "static_energy_kJ_per_mol": {"rev-vdW-DF2": 97.1, "r²SCAN-D4": 98.0, "r²SCAN+rVV10": 103.9, "PBE0-D4": 104.7, "range": "7.6 kJ/mol, 8% of their mean size"}, "enthalpy_at_298_K_kJ_per_mol": {"rev-vdW-DF2": 91.6, "r²SCAN-D4": 92.5, "r²SCAN+rVV10": 98.4, "PBE0-D4": 99.2, "range": "7.6 kJ/mol, 8% of their mean size"}, "entropy_at_298_K_and_1_bar_J_per_mol_K": 210, "zero_point_change_kJ_per_mol": -4.3}, {"change": "1/2 Ga2(C2H7N2)2H4, crystal → GaC2H9N2 (the monomer), gas", "static_energy_kJ_per_mol": {"rev-vdW-DF2": 135.6, "r²SCAN-D4": 148.5, "r²SCAN+rVV10": 153.8, "PBE0-D4": 149.3, "range": "18.2 kJ/mol, 12% of their mean size"}, "enthalpy_at_298_K_kJ_per_mol": {"rev-vdW-DF2": 128.2, "r²SCAN-D4": 141.1, "r²SCAN+rVV10": 146.4, "PBE0-D4": 141.9, "range": "18.2 kJ/mol, 13% of their mean size"}, "entropy_at_298_K_and_1_bar_J_per_mol_K": 208, "zero_point_change_kJ_per_mol": -8.1}], "vapour_pressure_over_the_crystal": {"°C": [25, 75, 125], "log10_Pa": {"r²SCAN-D4": [-0.2, 2.1, 3.8], "r²SCAN+rVV10": [-1.3, 1.2, 3.0], "PBE0-D4": [-1.4, 1.1, 2.9]}, "K_at_which_it_is_133_Pa_(1_Torr)": {"rev-vdW-DF2": 346, "r²SCAN-D4": 349, "r²SCAN+rVV10": 371, "PBE0-D4": 374, "range": "28 K, 8% of their mean size"}, "share_of_the_molecules_there": {"Ga2(C2H7N2)2H4": {"rev-vdW-DF2": 1.0, "r²SCAN-D4": 1.0, "r²SCAN+rVV10": 1.0, "PBE0-D4": 1.0}, "GaC2H9N2 (the monomer)": {"rev-vdW-DF2": 2.4e-06, "r²SCAN-D4": 4.2e-08, "r²SCAN+rVV10": 1.4e-07, "PBE0-D4": 9.1e-07}}}, "parts_of_the_first_static_energy_kJ_per_mol": {"parting_the_rigid_molecules_in_rev-vdW-DF2": 100.2, "their_relaxing_in_the_gas_in_rev-vdW-DF2": -3.0, "the_D4_term_of_r²SCAN-D4": 53.8, "the_D4_term_of_PBE0-D4": 93.8}, "in_rev-vdW-DF2": {"mean_bonds_Å": {"measured": {"Ga–N": 2.007}, "relaxed_crystal": {"Ga–N": 2.028}, "gas": {"Ga–N": 2.034}}, "crystal": {"density_g_per_cm3": 1.659, "short_contacts_between_molecules_Å": {"N···H": 2.12, "C···H": 2.74, "H···H": 2.21, "Ga···Ga": 4.07}, "lowest_optical_modes_at_Γ_cm-1": "37 40 51 55 58 60 71 75 81 104 106 112", "space_group": "Cc", "hall_symbol": "C -2yc", "cell_Å_and_degrees": [6.786, 19.496, 7.95, 90.0, 95.003, 90.0], "fractional_sites": "Ga 0.3745 0.3745 0.0923; Ga 0.9588 0.4171 0.0657; N 0.7715 0.0196 0.0210; N 0.0774 0.2730 0.1617; N 0.2247 0.4619 0.1269; N 0.1091 0.3274 0.0429; C 0.6407 0.0772 0.0524; C 0.9794 0.0389 0.0606; C 0.2123 0.2162 0.1350; C 0.8717 0.2499 0.1378; H 0.4856 0.0619 0.0215; H 0.6596 0.0941 0.1863; H 0.6735 0.1205 0.9703; H 0.0122 0.0522 0.1959; H 0.0126 0.0834 0.9827; H 0.5754 0.4962 0.0287; H 0.3665 0.2340 0.1569; H 0.1891 0.1952 0.0044; H 0.1879 0.1749 0.2252; H 0.7727 0.2922 0.1662; H 0.8523 0.2073 0.2259; H 0.8310 0.2315 0.0067; H 0.2402 0.4776 0.2533; H 0.0859 0.3079 0.9211; H 0.4669 0.3461 0.2651; H 0.4843 0.3777 0.9278; H 0.8349 0.4145 0.2218; H 0.8811 0.4406 0.8838"}, "gas": {"Ga2(C2H7N2)2H4": {"search": "The learned potential OrbMol-v2 relaxed 24 shaken starts, with any groups turned, and no other isomer tried. DFT relaxed the shape that it has in the crystal's start, and the potential's lowest. They ended within 0.3 kJ/mol.", "ligand_atoms_at_bonding_distance": "Ga has 2 H and 2 N (×2)", "dipole_D": 0.0, "symmetry_within_0.3_Å": {"symmetry_number": 2}, "lowest_modes_cm-1": "20 71 84 92 137 173 185 189 258 260 260 269", "structure_Å": "Ga -1.178 0.887 -0.023; Ga 1.178 -0.887 0.023; N -1.195 -1.544 1.672; N 1.195 1.544 -1.672; N -0.354 -0.437 1.283; N 0.354 0.437 -1.283; C -0.423 -2.495 2.463; C -2.341 -1.051 2.426; C 0.423 2.495 -2.463; C 2.341 1.051 -2.426; H -1.072 -3.335 2.750; H 0.410 -2.888 1.865; H -0.014 -2.030 3.391; H -2.934 -0.370 1.800; H -2.030 -0.513 3.352; H -2.976 -1.901 2.713; H -0.410 2.888 -1.865; H 0.014 2.030 -3.391; H 1.072 3.335 -2.750; H 2.934 0.370 -1.800; H 2.976 1.901 -2.713; H 2.030 0.513 -3.352; H -0.009 0.042 2.139; H 0.009 -0.042 -2.139; H -0.978 2.325 0.544; H -2.491 0.287 -0.611; H 2.491 -0.287 0.611; H 0.978 -2.325 -0.544"}, "GaC2H9N2 (the monomer)": {"search": "The learned potential OrbMol-v2 relaxed 32 shaken starts, with its groups turned and its ligands swung about the metal. DFT relaxed the shape that it has in the crystal's start, and the potential's lowest. They ended within 0.3 kJ/mol. The potential then pulled loose donor atoms onto the metal, and searched again if that helped. DFT relaxed the result, which gained under 0.3 kJ/mol, if anything.", "net_unpaired_electrons": 0, "ligand_atoms_at_bonding_distance": "Ga has 2 H and 1 N", "dipole_D": 1.27, "symmetry_within_0.3_Å": {"symmetry_number": 1}, "lowest_modes_cm-1": "64 161 225 260 265 342 405 455 488 508 608 665", "structure_Å": "Ga -0.952 0.380 -0.867; N 0.297 0.403 0.462; N 1.051 -0.731 0.843; C 2.474 -0.497 0.623; C 0.775 -1.086 2.230; H 0.525 1.246 1.012; H -1.643 1.751 -1.095; H -1.160 -0.974 -1.584; H 2.856 0.357 1.232; H 3.040 -1.399 0.897; H 2.645 -0.273 -0.438; H 1.055 -0.268 2.935; H 1.347 -1.987 2.499; H -0.297 -1.294 2.345"}}}, "run_times": ["r²SCAN single point on a molecule, to choose its spin, in VASP, 2 runs (14 to 28 atoms): 29 to 46 s each on 16 vCPUs (AMD EPYC).", "rev-vdW-DF2 relaxation of a crystal and its cell in VASP (56 atoms): 621 s on 16 vCPUs (AMD EPYC).", "rev-vdW-DF2 force constants of a crystal by finite differences in VASP, 2 runs (168 atoms): 5,155 to 6,262 s each on 16 vCPUs (AMD EPYC, Intel Xeon).", "phonons and free energies from the force constants, in Phonopy (56 atoms): 3 s on 4 vCPUs (AMD EPYC).", "single points on a crystal, up to r²SCAN+rVV10, in VASP (56 atoms): 232 s on 16 vCPUs (Intel Xeon).", "single points on a crystal, up to PBE0, in VASP (56 atoms): 2,475 s on 16 vCPUs (AMD EPYC).", "rev-vdW-DF2 single point on a molecule in its crystal's shape, in VASP (28 atoms): 102 s on 16 vCPUs (AMD EPYC).", "a search of a molecule's shapes, with the learned potential OrbMol-v2, 3 runs (14 to 28 atoms): 23 to 69 s each on 8 vCPUs (AMD EPYC, Intel Xeon).", "rev-vdW-DF2 relaxation of a molecule in VASP, 5 runs (14 to 28 atoms): 271 to 430 s each on 16 vCPUs (AMD EPYC).", "rev-vdW-DF2 force constants of a molecule by finite differences in VASP, 2 runs (14 to 28 atoms): 1,613 to 1,625 s each on 16 vCPUs (Intel Xeon).", "single points on a molecule, up to r²SCAN+rVV10, in VASP, 2 runs (14 to 28 atoms): 138 to 244 s each on 16 vCPUs (AMD EPYC, Intel Xeon).", "single points on a molecule, up to PBE0, in VASP, 2 runs (14 to 28 atoms): 87 to 115 s each on 16 vCPUs (AMD EPYC)."]}